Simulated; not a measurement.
{"formula": "CsCu3S2", "space_group": "P-3m1", "property": "Bader charges", "method": {"name": "r²SCAN+rVV10, with Bader's analysis of the density", "program": "our DFT code", "known_error": "In our tests on over 100 crystals, our DFT code's and VASP's mean charges of an element differed by 0.01 e in the median, and by about 0.3 e at most, in perchlorates, where our DFT code's match a calculation with all the electrons."}, "notes": ["A Bader charge is not an oxidation state: in a salt it's usually smaller, and in an alloy it also counts how the atoms share the space.", "Our own script averages the atoms' charges, and gives any maximum of the density on a bond between two like atoms of a non-metal or metalloid to those atoms.", "The remaining notes are on the crystal's structure and ground state.", "r²SCAN+rVV10 puts Cu's and Ag's filled d levels too high, so such a compound's gap is typically 0.6 to 1.1 eV too narrow, and can close."], "structure": {"cell": {"a": 5.278, "c": 6.517}, "sites": [["Cs", "1a", 0, 0, 0], ["Cu", "3f", 0.5, 0, 0.5], ["S", "2d", "1/3", "2/3", 0.2657]], "relaxed_in": "r²SCAN+rVV10", "starting_structure": "a calculated one from the Materials Project"}, "values": {"mean_charges_e": {"Cs": 0.82, "Cu": 0.31, "S": -0.87}, "mean_basin_volumes_Å3": {"Cs": 38.2, "Cu": 19.5, "S": 30.2}}, "ground_state": {"method": "r²SCAN+rVV10", "program": "our DFT code", "energy_above_hull_meV_per_atom": 15, "magnetic_order": "none"}, "run_times": {"this_property": ["Our DFT code, r²SCAN+rVV10 single point with Bader charges (6 atoms, 288 k-points): 14 s on 4 vCPUs (AMD EPYC)."]}}